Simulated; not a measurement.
{"formula": "Sr3CoRuO6", "space_group": "C2/c", "property": "orbital make-up of the electronic states", "method": {"name": "r²SCAN+U (U = 2.3 eV on Co), with Löwdin's projections of the states", "program": "our DFT code", "known_error": "In our tests on eleven compounds of Cr to Ni, VASP's U, which acts on other orbitals than our DFT code's, gave the d states 1 to 9 points more of the valence edge, in one made the lowest empty state another band's, and moved the d states' centre up by up to 0.4 eV and the anion's p down by up to 0.6 in the five where those were compared, while another choice of orbitals often changes a share by 10 to 60% of itself."}, "notes": ["Our DFT code projects the states on free atoms' orbitals, made orthogonal by Löwdin's method, and our own script averages over energy, so counts and shares are approximate.", "A shell's centre is the mean energy of the middle 80% of its filled states, over all its element's atoms, and its marks are the means around their 10% and 90% points. Its count includes its share of the bonds, so a formally empty shell has one too.", "What a shell has below the lowest energy that is counted, as in the 2s bands of N, O and F, is left out, so its count can be short.", "Energies are from the valence-band top, and states are counted down to −12 eV. A shell may have gaps between its marks, so its centre is a mean and needn't be a level. Weight in a distant band can pull a mark far out, and the centre too.", "The U lowers the filled states of the shell that it acts on and raises the empty ones, so these figures depend on its size.", "The shares of the highest filled and the lowest empty state are means over any states that are degenerate with them. Those within 0.3 eV can differ, since a flatter band nearby can outweigh that state.", "The rest of the states lies in shells that aren't named, such as most elements' outer s, or in no orbital, as between the atoms. Most metals' empty p shells aren't projected on, so their neighbours' counts and shares take in part of that weight.", "The empty d shell of Sr is projected on for the shares, and not for the counts.", "The d shell of Sr is wide enough to take in part of the neighbours' states, so its weight in the filled states can be too high.", "The remaining notes are on the crystal's structure and ground state.", "r²SCAN+U can choose the wrong magnetic order, or give one to a crystal that really has none."], "caution": "The crystal's structure or ground state is in some doubt; see the notes after the results.", "structure": {"cell": {"a": 9.112, "b": 9.638, "c": 6.797, "beta": 92.64}, "sites": [["Sr", "4e", 0, 0.1148, 0.25], ["Sr", "8f", 0.1832, 0.4323, 0.3898], ["Co", "4e", 0, 0.7638, 0.25], ["Ru", "4c", 0.25, 0.25, 0], ["O", "8f", 0.0696, 0.3484, 0.0548], ["O", "8f", 0.1223, 0.0869, 0.9082], ["O", "8f", 0.2144, 0.3141, 0.7143]], "relaxed_in": "r²SCAN+U (U = 2.3 eV on Co)", "starting_structure": "a calculated one from the Materials Project"}, "values": {"filled_shells": {"Co 3d": {"electrons_per_atom": 7.2, "centre_eV": -4.0, "lower_mark_eV": -6.1, "upper_mark_eV": -1.6}, "Ru 4d": {"electrons_per_atom": 5.9, "centre_eV": -3.69, "lower_mark_eV": -6.2, "upper_mark_eV": -0.2}, "O 2p": {"electrons_per_atom": 5.2, "centre_eV": -3.56, "lower_mark_eV": -5.7, "upper_mark_eV": -1.8}}, "shares_within_0.3_eV_of_the_valence_band_top_percent": {"Ru 4d": 64, "O 2p": 24, "Co 3d": 5, "Sr 4d": 4, "the rest": 3}, "shares_within_0.3_eV_of_the_conduction_band_bottom_percent": {"Ru 4d": 65, "O 2p": 24, "Sr 4d": 5, "Co 3d": 3, "the rest": 3}, "shares_of_the_highest_filled_state_percent": {"Ru 4d": 64, "O 2p": 26, "Co 3d": 4, "Sr 4d": 2, "the rest": 3}, "shares_of_the_lowest_empty_state_percent": {"Ru 4d": 65, "O 2p": 22, "Sr 4d": 7, "Co 3d": 2, "the rest": 3}}, "ground_state": {"method": "r²SCAN+U", "program": "our DFT code", "energy_above_hull_meV_per_atom": 0, "magnetic_order": "antiferromagnetic"}, "notes_on_the_results": {"notes": ["The remaining notes are on the crystal's structure and ground state.", "The crystal's relaxation began in space group P-1 with 22 atoms in the primitive cell, and ended within 0.03 Å of the higher symmetry of space group C2/c.", "The electrons with a U may settle in several states, and this is the lowest that a search found in this cell.", "The crystal has moments on Ru, which has no U, and in our tests on such compounds the gap in r²SCAN+U was typically a third of HSE06's.", "The ground state leaves out spin–orbit coupling, which is strong on Ru, and can change or remove the moments, and with them the order and any gap."]}, "run_times": {"this_property": ["Our DFT code, r²SCAN+U single point with density of states, 2 runs (44 atoms, 60 k-points, 324-point k-mesh for the density of states, spin-polarised): 6.4 to 7.2 min each on 16 vCPUs (AMD EPYC).", "Of these, the runs added for the analysis of the shells (methods run: r²SCAN+U) used 1.9 vCPU-hours.", "Of these, the runs added for the analysis of the band edges (methods run: r²SCAN+U) used 1.7 vCPU-hours.", "A calculation may also rest on runs that weren't added for it."]}}